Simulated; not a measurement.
{"material": "amorphous SiO₂/largely crystalline HfO₂ with an oxide layer of 75% P and 25% In", "family": "dipole layers between amorphous silica and largely crystalline hafnia", "design": {"dopant": "P", "codopant": "In", "share": 25}, "added_cations_1e14_per_cm2": {"In": 1.81, "P": 5.44}, "method": "Learned potentials made this structure. NEP89 quenched the two films, and PET-MAD relaxed them, and then, with every mass set to 25 u, melted the middle of the stack at 5000 K, held it at 3200 K for 4.5 ps, cooled it to 1400 K in 9 ps and then to 100 K, and relaxed it. r²SCAN at 500 eV (PAW, Γ point, dipole correction) then relaxed it for up to 12 steps, towards 0.12 eV/Å. Atoms tagged 0 stayed where the potentials put them, and those tagged 2 moved as one body. The undoped stacks' and crystalline oxides' values were calculated beforehand in the DFT code, with the same PAW files. A threshold shift is the vacuum step of a blank, which is the same stack with a layer of HfO₂, less this stack's. In trials with P alone, no chain of bonds joined the silica to the hafnia in 3 of 16 cells. The shift of such a cell is that of two separate faces with the oxide between them, and not of a bonded gate stack.", "check_against_measurements": "This method missed its check: for six elements, differences between mean shifts were 0.32 V off, where 0.25 was allowed and predicting no change gives 0.44. That supports a large change's direction, and not its size. The other quantities are unchecked. No measured shift was compared for In. No measured shift was compared for P.", "limits": "There is no silicon channel, gate metal or fixed charge, and the layer was put at the interface by hand. The potentials have no explicit long-range electrostatics. PET-MAD's energies favour large dipoles more than r²SCAN's do, so it probably exaggerates differences between layers. The slab's free faces can set its gap. The melt's height is fixed by an assumed volume for each oxide, which the added thickness mostly repeats.", "note": "This is one small glass. Its step scatters from glass to glass by 0.6 to 1.2 V, depending on the layer, so only the mean of many is a prediction. A state's shares are as the DFT code divides it among the atoms, and another division would give other shares.", "zero_of_the_shifts": "The blank only adds HfO₂ to HfO₂, which should shift nothing, yet its vacuum step lies 0.26 ± 0.05 V from that of the stack with no layer, for an unknown cause. So the zero of these shifts is unsure by about that much, and those from the blank were mostly more negative than the measured ones.", "threshold_shift_of_all_cells_V": {"mean": -0.354, "standard_error": 0.098, "cells": 124, "mean_from_the_stack_with_no_layer": -0.081}, "r2SCAN": {"vacuum_step_hafnia_less_silica_eV": -0.806, "slab_gap_eV": 3.821, "highest_filled_state_shares": {"O": 0.95, "Si": 0.0, "Hf": 0.05, "P": 0.0, "In": 0.0}, "lowest_empty_state_shares": {"O": 0.51, "Si": 0.02, "Hf": 0.16, "P": 0.04, "In": 0.28}, "threshold_shift_V": -0.819, "largest_force_left_eV_per_angstrom": 0.054, "dopants": {"In": {"effective_coordination_number": 5.13, "oxygen_bond_angstrom": 2.157, "share_of_its_oxygens_on_Si": 0.18, "share_of_its_oxygens_on_Hf": 0.36}, "P": {"effective_coordination_number": 3.96, "oxygen_bond_angstrom": 1.537, "share_of_its_oxygens_on_Si": 0.17, "share_of_its_oxygens_on_Hf": 0.62}}, "Si_O_Si_bridges": 46, "oxygens_on_one_Si": 5, "O_O_bonds": 0}, "structure_from_the_learned_potentials": {"cell_angstrom": [10.5, 10.5, 30.0], "elements": "O Si O O O O O O O O O O O Si Si Si O O Si Si O O O O Si Si O Si Si O Si O Si O O O O Si O Si Si O O O Si O O O O O Si O O O O O O O Si O Si O Si O O Si Si Si Si O O O O Hf O O O Hf O O O Hf O O Hf O O Hf Hf O O Hf O O O O Hf O O O O Hf Hf O Hf O Hf Hf O Hf O O O Hf O O Hf O O Hf O O O Hf Hf O Hf O O O O Hf Hf O O Hf O O O O O Hf O O O P O O O O P O O O O O O O P In P O In O P O O P O O", "tags": "10011000111011110011001000001110011011000111110101101001111000011100110012112122211122112221111112212122222121121222112122112111221221122111222111111111111111111111111111", "positions_angstrom": [[7.741, 9.306, 12.182], [8.002, 7.991, 6.046], [7.133, 3.147, 7.417], [7.995, 6.487, 9.424], [1.235, 6.369, 10.684], [8.863, 3.274, 5.509], [6.727, 7.056, 5.659], [1.797, 2.548, 8.496], [9.741, 7.43, 12.104], [3.61, 6.65, 14.667], [1.492, 6.757, 13.4], [3.029, 1.208, 6.582], [10.369, 9.985, 12.094], [6.813, 10.423, 12.999], [10.019, 3.472, 11.708], [2.753, 8.007, 14.298], [7.755, 9.486, 5.384], [6.931, 1.698, 5.16], [4.959, 4.839, 11.455], [3.758, 9.999, 12.181], [6.109, 5.636, 7.792], [7.339, 0.576, 7.52], [0.012, 3.528, 10.17], [2.779, 5.827, 8.398], [5.842, 5.8, 6.205], [6.678, 1.872, 8.287], [9.803, 2.257, 7.965], [6.895, 0.259, 5.962], [4.378, 8.804, 9.44], [1.42, 8.465, 15.188], [0.512, 6.433, 12.134], [10.271, 7.116, 8.177], [10.006, 3.238, 6.646], [2.417, 0.505, 12.07], [5.639, 3.371, 11.49], [5.298, 10.439, 5.964], [5.924, 5.721, 10.541], [7.066, 2.588, 11.33], [10.113, 4.796, 7.092], [2.876, 5.554, 6.798], [8.895, 7.682, 8.836], [7.148, 2.051, 9.803], [8.392, 3.47, 11.709], [4.369, 9.828, 10.688], [9.225, 8.907, 11.611], [0.23, 2.145, 12.38], [8.03, 8.326, 7.631], [3.485, 5.104, 10.831], [1.516, 6.285, 6.213], [5.161, 10.299, 12.987], [0.823, 0.748, 11.699], [4.183, 9.732, 8.13], [7.122, 1.344, 12.312], [0.881, 2.665, 5.997], [4.234, 6.1, 6.074], [9.177, 8.791, 9.984], [3.09, 8.678, 12.861], [3.241, 7.751, 9.902], [2.677, 6.239, 9.95], [3.01, 3.944, 6.604], [10.464, 6.344, 6.753], [6.355, 4.455, 5.39], [4.367, 0.51, 7.168], [0.077, 4.829, 12.468], [0.555, 0.955, 10.095], [6.396, 6.442, 9.187], [2.219, 2.569, 6.916], [7.271, 3.165, 5.804], [0.378, 2.288, 9.192], [5.717, 7.92, 9.181], [9.401, 7.14, 5.747], [5.075, 1.674, 8.07], [7.294, 0.091, 20.75], [9.165, 10.056, 24.412], [1.072, 3.922, 18.623], [2.068, 5.379, 16.774], [5.665, 8.592, 23.018], [0.05, 7.239, 18.831], [2.165, 0.815, 22.832], [2.166, 3.341, 23.02], [7.416, 0.85, 24.788], [7.576, 5.216, 18.538], [7.857, 0.629, 17.604], [9.246, 5.882, 19.582], [7.414, 7.474, 23.308], [3.914, 6.1, 24.78], [4.064, 2.136, 21.252], [2.986, 1.128, 17.368], [2.166, 10.058, 24.413], [3.916, 8.908, 24.84], [9.163, 0.81, 22.829], [5.244, 0.371, 20.758], [5.785, 1.748, 19.42], [8.608, 3.454, 19.112], [9.741, 0.609, 19.925], [6.978, 5.0, 20.62], [8.898, 4.34, 21.007], [3.916, 0.85, 24.783], [2.166, 8.591, 23.021], [9.553, 5.842, 14.693], [5.666, 6.067, 22.827], [1.859, 3.69, 20.524], [3.915, 2.225, 23.313], [9.165, 3.336, 23.024], [5.665, 4.809, 24.409], [7.412, 3.66, 24.838], [3.914, 7.476, 23.31], [7.907, 9.748, 16.226], [7.414, 8.908, 24.835], [8.02, 1.504, 19.363], [7.362, 10.455, 14.502], [0.417, 3.657, 24.838], [0.624, 3.484, 16.125], [5.666, 10.059, 24.412], [9.167, 8.587, 23.02], [0.413, 6.098, 24.788], [9.001, 9.486, 20.846], [3.385, 9.885, 20.602], [9.169, 6.06, 22.827], [1.51, 0.288, 20.783], [2.16, 6.064, 22.83], [3.916, 3.659, 24.838], [0.788, 2.124, 21.245], [3.442, 8.12, 19.253], [0.415, 7.47, 23.314], [5.835, 4.193, 18.396], [5.469, 3.6, 20.368], [0.456, 9.164, 21.256], [0.416, 8.907, 24.84], [7.415, 6.101, 24.78], [2.148, 1.219, 19.097], [2.165, 4.808, 24.411], [7.414, 2.223, 23.314], [4.086, 7.06, 17.814], [3.676, 4.419, 19.962], [0.416, 2.222, 23.312], [5.665, 3.342, 23.018], [9.182, 8.571, 19.141], [10.103, 6.642, 16.958], [1.81, 7.153, 19.73], [5.668, 0.816, 22.831], [9.165, 4.807, 24.412], [0.413, 0.848, 24.784], [7.546, 2.641, 21.262], [9.967, 9.707, 16.099], [1.589, 3.975, 17.193], [3.784, 9.678, 17.724], [4.611, 0.689, 16.131], [2.954, 3.159, 17.162], [5.637, 9.12, 19.587], [4.626, 9.661, 16.369], [5.986, 9.066, 16.57], [7.96, 5.432, 16.58], [2.822, 4.336, 14.014], [4.93, 5.321, 13.029], [8.212, 7.745, 15.702], [6.688, 7.016, 18.86], [4.802, 7.175, 20.62], [4.043, 5.196, 14.317], [4.241, 5.122, 17.477], [6.156, 7.746, 20.086], [4.873, 4.719, 15.478], [0.956, 5.052, 14.687], [1.669, 0.267, 16.197], [8.939, 6.444, 15.953], [3.841, 8.971, 15.254], [1.213, 8.788, 17.698], [0.92, 9.414, 16.34], [7.303, 7.879, 21.133], [0.391, 4.689, 21.2]]}, "structure_after_r2SCAN": {"cell_angstrom": [10.5, 10.5, 30.0], "elements": "O Si O O O O O O O O O O O Si Si Si O O Si Si O O O O Si Si O Si Si O Si O Si O O O O Si O Si Si O O O Si O O O O O Si O O O O O O O Si O Si O Si O O Si Si Si Si O O O O Hf O O O Hf O O O Hf O O Hf O O Hf Hf O O Hf O O O O Hf O O O O Hf Hf O Hf O Hf Hf O Hf O O O Hf O O Hf O O Hf O O O Hf Hf O Hf O O O O Hf Hf O O Hf O O O O O Hf O O O P O O O O P O O O O O O O P In P O In O P O O P O O", "tags": "10011000111011110011001000001110011011000111110101101001111000011100110012112122211122112221111112212122222121121222112122112111221221122111222111111111111111111111111111", "positions_angstrom": [[7.642, 9.276, 12.1], [8.002, 7.991, 6.046], [7.133, 3.147, 7.417], [7.981, 6.498, 9.433], [1.18, 6.39, 10.625], [8.863, 3.274, 5.509], [6.727, 7.056, 5.659], [1.797, 2.548, 8.496], [9.656, 7.417, 12.055], [3.474, 6.525, 14.592], [1.368, 6.685, 13.339], [3.029, 1.208, 6.582], [10.268, 9.987, 12.088], [6.683, 10.338, 12.962], [9.934, 3.431, 11.669], [2.551, 7.835, 14.179], [7.755, 9.486, 5.384], [6.931, 1.698, 5.16], [4.897, 4.804, 11.426], [3.638, 9.91, 12.174], [6.109, 5.636, 7.792], [7.339, 0.576, 7.52], [-0.053, 3.493, 10.143], [2.779, 5.827, 8.398], [5.842, 5.8, 6.205], [6.678, 1.872, 8.287], [9.803, 2.257, 7.965], [6.895, 0.259, 5.962], [4.359, 8.804, 9.44], [1.234, 8.248, 15.134], [0.416, 6.406, 12.05], [10.271, 7.116, 8.177], [10.006, 3.238, 6.646], [2.329, 0.456, 12.102], [5.566, 3.33, 11.393], [5.298, 10.439, 5.964], [5.868, 5.711, 10.532], [6.984, 2.529, 11.326], [10.113, 4.796, 7.092], [2.876, 5.554, 6.798], [8.895, 7.682, 8.836], [7.148, 1.997, 9.803], [8.313, 3.396, 11.712], [4.278, 9.829, 10.68], [9.148, 8.902, 11.584], [0.163, 2.13, 12.361], [8.03, 8.326, 7.631], [3.421, 5.094, 10.817], [1.516, 6.285, 6.213], [5.04, 10.172, 12.988], [0.753, 0.726, 11.704], [4.183, 9.732, 8.13], [6.955, 1.289, 12.316], [0.881, 2.665, 5.997], [4.234, 6.1, 6.074], [9.166, 8.812, 9.957], [2.934, 8.56, 12.756], [3.226, 7.742, 9.88], [2.644, 6.242, 9.94], [3.01, 3.944, 6.604], [10.464, 6.344, 6.753], [6.355, 4.455, 5.39], [4.367, 0.51, 7.168], [-0.016, 4.815, 12.358], [0.546, 0.936, 10.09], [6.378, 6.445, 9.197], [2.219, 2.569, 6.916], [7.271, 3.165, 5.804], [0.375, 2.266, 9.185], [5.712, 7.931, 9.2], [9.401, 7.14, 5.747], [5.075, 1.674, 8.07], [7.061, -0.428, 20.656], [8.912, 9.476, 24.31], [0.772, 3.512, 18.384], [1.806, 5.035, 16.636], [5.412, 8.013, 22.917], [-0.181, 6.718, 18.7], [1.912, 0.236, 22.73], [1.913, 2.761, 22.919], [7.163, 0.27, 24.686], [7.35, 4.681, 18.409], [7.62, 0.146, 17.536], [9.019, 5.354, 19.442], [7.161, 6.894, 23.207], [3.661, 5.521, 24.678], [3.857, 1.625, 21.15], [2.76, 0.8, 17.385], [1.913, 9.478, 24.312], [3.663, 8.329, 24.738], [8.91, 0.23, 22.727], [5.016, -0.143, 20.644], [5.553, 1.229, 19.309], [8.373, 2.925, 18.997], [9.524, 0.047, 19.821], [6.736, 4.476, 20.474], [8.683, 3.82, 20.903], [3.663, 0.27, 24.682], [1.913, 8.011, 22.92], [9.291, 5.527, 14.532], [5.413, 5.487, 22.725], [1.611, 3.011, 20.236], [3.662, 1.646, 23.211], [8.912, 2.756, 22.922], [5.412, 4.23, 24.307], [7.159, 3.08, 24.737], [3.661, 6.897, 23.209], [7.664, 9.354, 16.109], [7.161, 8.328, 24.734], [7.814, 0.986, 19.289], [7.221, 10.279, 14.463], [0.164, 3.077, 24.737], [0.347, 3.207, 15.853], [5.413, 9.479, 24.31], [8.914, 8.008, 22.919], [0.16, 5.518, 24.687], [8.745, 8.942, 20.784], [3.108, 9.442, 20.405], [8.916, 5.48, 22.726], [1.22, -0.241, 20.692], [1.907, 5.485, 22.728], [3.663, 3.08, 24.736], [0.494, 1.553, 21.184], [3.206, 7.662, 19.108], [0.162, 6.891, 23.212], [5.608, 3.668, 18.264], [5.241, 3.071, 20.246], [0.198, 8.657, 21.236], [0.163, 8.327, 24.738], [7.162, 5.521, 24.678], [1.932, 1.06, 19.132], [1.912, 4.229, 24.31], [7.161, 1.643, 23.212], [3.858, 6.624, 17.672], [3.411, 3.832, 19.703], [0.163, 1.642, 23.211], [5.412, 2.763, 22.916], [8.972, 8.028, 19.088], [9.859, 6.276, 16.788], [1.578, 6.707, 19.6], [5.415, 0.237, 22.73], [8.912, 4.228, 24.31], [0.16, 0.268, 24.682], [7.29, 2.124, 21.149], [9.713, 9.333, 16.019], [1.296, 3.612, 16.963], [3.531, 9.309, 17.63], [4.412, 0.446, 16.175], [2.648, 2.77, 16.914], [5.404, 8.606, 19.474], [4.387, 9.405, 16.29], [5.719, 8.741, 16.43], [7.739, 5.012, 16.454], [2.637, 4.263, 13.847], [4.84, 5.199, 13.013], [7.904, 7.35, 15.604], [6.446, 6.492, 18.735], [4.545, 6.66, 20.484], [3.873, 5.062, 14.25], [3.982, 4.659, 17.453], [5.909, 7.218, 19.959], [4.631, 4.497, 15.416], [0.765, 4.908, 14.585], [1.36, -0.009, 16.292], [8.666, 6.059, 15.819], [3.589, 8.866, 15.115], [0.938, 8.41, 17.648], [0.665, 9.096, 16.315], [7.043, 7.345, 21.021], [0.171, 4.055, 20.972]]}, "run_times": ["melt and quench of 2 cells with the learned potential PET-MAD, 64 runs (170 atoms): 2,141 to 4,055 s each on 4 vCPUs (AMD EPYC, Intel Xeon).", "r²SCAN relaxation, 128 runs (170 atoms): 120 to 1,456 s each on 16 vCPUs (AMD EPYC, Intel Xeon).", "HSE06 single point, 4 runs (170 atoms): 403 to 1,291 s each on 16 vCPUs (AMD EPYC, Intel Xeon)."]}